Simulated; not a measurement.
{"formula": "SrBiO3", "space_group": "C2/c", "property": "point defect", "of": {"defect": "S on O's site", "site": ["O", "8f", 0.0786, 0.2313, 0.0647]}, "method": {"name": "r²SCAN supercell at one k-point, searched from several starting structures in PBEsol, corrected for its size, and set against HSE06's band edges", "program": "VASP 6.6.1, with our DFT code for the band edges and the permittivity, and pydefect 0.10.1 for the correction"}, "notes": ["The band edges are HSE06's, by our DFT code, 1.4 eV apart. Aligned by the mean electrostatic potential, HSE06's valence-band top lies 0.37 eV below r²SCAN's, and its conduction-band bottom 0.12 eV above r²SCAN's, whose gap is 0.89 eV with the supercell's settings. These values leave out spin–orbit coupling, which narrows the ground state's gap by 0.07 eV. Unless it is said below, a deep level stays put while those edges move, so its depth changes by that edge's shift.", "An electron that might trap itself beside it wasn't sought. Only the nearest neighbours are listed, so longer bonds may be left out."], "caution": "Some of these results are doubtful; see the notes after them.", "values": {"stable_charges": null, "transition_levels": null, "formation_energy_with_fermi_level_at_valence_band_top_eV": null, "formation_energy_with_fermi_level_in_mid_gap_eV": null}, "structure": {"cell": {"a": 10.582, "b": 6.047, "c": 10.328, "beta": 109.21}, "sites": [["Sr", "8f", 0.1371, 0.2038, 0.6311], ["Bi", "4c", 0.25, 0.25, 0], ["Bi", "4e", 0, 0.276, 0.25], ["O", "8f", 0.0786, 0.2313, 0.0647], ["O", "8f", 0.1523, 0.4587, 0.8309], ["O", "8f", 0.1759, 0.027, 0.3736]], "relaxed_in": "r²SCAN", "starting_structure": "a calculated one from the Alexandria database"}, "ground_state": {"method": "r²SCAN", "program": "our DFT code", "energy_above_hull_meV_per_atom": 14, "magnetic_order": "none"}, "notes_on_the_results": {"notes": ["Charges from +2 to −4 were calculated, in a supercell of 60 atoms whose images lie 10.3 Å apart. There, at one mean-value k-point, away from Γ, VASP relaxed 26 defect structures with PBEsol, and then, with r²SCAN, the best at each charge that the defect held. A relaxation stops, often at its first step in the second functional, once it is predicted to gain under 4 meV more in the first or 8 meV in the second, and that gain is counted. One that runs out of steps may have up to 50 meV left. The size correction (after Kumagai and Oba) uses a static permittivity of 23 to 31 by axis. Of two sites it is on the one that is lowest at a charge of 0, by 0.04 eV in PBEsol. Its other charges were started only there, and on another site its levels may differ.", "The defect's levels aren't settled, since at a charge of −4 the whole cell rearranged. Started from the same rearrangement, the perfect supercell gains nothing that matters in PBEsol, so the rearrangement is the defect's own, and reaches too far for this cell.", "The study goes on without counting those runs of the defect, so none of the numbers below is settled. That leaves no calculated state at a charge of −4, though one there may be stable. It may lie far lower, so any formation energy below may be far too high, and any charge beyond those that were calculated is a guess. As the Fermi level rises through the gap, the defect's charge goes from +2 to 0, then −2. (+2/0) lies 0.31 eV above the valence-band top and 1.07 eV below the conduction-band bottom. It takes more than one electron at once, and there the charge +1 lies at most 0.31 eV higher (which is what a free hole adds to the charge of 0), so the size of any negative U isn't known. (0/−2) lies 1.28 eV above the valence-band top and 0.10 eV below the conduction-band bottom. It takes more than one electron at once (negative U), and there the charge −1 lies 0.16 eV higher. At a charge of +2 the hole has a wide orbital made of the band's own states, so that hole's energy is counted from the valence-band top, and moves with it from r²SCAN to HSE06. But one of the defect's orbitals is on the border between those that move with their band edge and those that don't, which leaves its donor level (between 0.70 and 1.07 eV below the conduction-band bottom) and its deepest level (between 0.31 and 0.69 eV from the nearer band edge) unsettled.", "At a charge of 0, it has 2 Bi at 2.48 to 2.63 Å and 1 Sr at 2.75 Å, where O had 2 Bi at 2.13 to 2.34 Å and 1 Sr at 2.51 Å, and lies 0.5 Å off the site. At a charge of +2, it has 2 Bi at 2.52 Å and 2 Sr at 2.78 to 3.07 Å, where O had 2 Bi at 2.13 to 2.34 Å and 1 Sr at 2.51 Å, and lies 0.5 Å off the site. At a charge of −2, it has 2 Bi at 2.50 to 2.65 Å and 1 Sr at 2.75 Å, where O had 2 Bi at 2.13 to 2.34 Å and 1 Sr at 2.51 Å, and lies 0.6 Å off the site.", "Formation energy, not settled: 8.17 eV with the Fermi level in mid-gap (7.54 eV at the valence-band top and 7.97 eV at the conduction-band bottom), with chemical potentials, counted from the elements at 0 K, of −6.19 eV for S and −0.70 eV for O, in equilibrium with solid Sr₄Bi₂O₉ (structure by analogy), solid SrBi₂O₄ from the Materials Project, solid Sr₂Bi₂O₇ (structure by analogy) and solid SrSO₄ from the Materials Project. By these energies the crystal can't form from O₂ at 1000 K and 1 bar (−1.10 eV for O), so, of the growths that its competing phases allow, the one that needs the least of that gas is taken, whether or not it is the best. These energies put the crystal 11 meV per atom above its competing phases of other formulas, which is within the functional's error, so it is taken as level with them, which narrows the chemical potentials' range or fixes them.", "At a charge of −2 the defect can capture a hole from the valence-band top, which frees 1.13 eV. Its luminescence isn't settled, since with the atoms held the charge of −1 didn't stay on the defect, so these numbers are only for information. The atoms then move, by 1.8 amu^½ Å in mass-weighted distance, and give 0.39 eV to phonons, so the emission peaks at 0.74 eV. Of that relaxation, 0.09 eV is the correction for the cell's size, mostly for the ions' polarisation beyond it. The motion and its forces are only those within the cell. By the forces that set off that motion, the phonons' mean energy is 48 meV, and so the Huang–Rhys factor is 8.1. That makes the band 0.32 eV wide at half its height in the cold, and 0.38 eV at 300 K. The two states' parabolas cross 0.35 eV up, which is the classical barrier to capture without light. Any error in HSE06's gap passes into these energies. This capture is at the level (−1/−2), 1.13 eV above the valence-band top and 0.26 eV below the conduction-band bottom. That isn't among the levels above, since the state at a charge of −1 misses being stable by 0.16 eV where it comes nearest. In that state, with one unpaired electron and 70% of the atoms' spin on six O and one Bi, it has 2 Bi at 2.49 to 2.64 Å and 1 Sr at 2.75 Å, where O had 2 Bi at 2.13 to 2.34 Å and 1 Sr at 2.51 Å, and lies 0.6 Å off the site.", "At a charge of +2 and −4 at least one starting structure didn't settle, or rearranged the whole cell, and is left out. It didn't settle on every site, so a lower one may have been missed. That near the conduction-band bottom, and at so high a charge, (0/−2) may not lie in the gap at all, given the error of the correction for the cell's size.", "These further numbers aren't settled. A state at a charge of −4 isn't counted, since the whole cell rearranged. If it is counted, then by r²SCAN's own states, at +2, 0, −1, −2, −3 and −4, the uncounted state at a charge of −4 misses being stable by 0.11 eV.", "The remaining notes are on the crystal's structure and ground state.", "The crystal lies 14 meV per atom above another structure of this formula, a measured one (COD 1008815) in space group P2_1/c.", "At its size, the gap in r²SCAN is typically 20 to 40% too narrow, by our tests, and can be under half the real one."], "on_the_method": {"known_error": "This sort of defect wasn't checked systematically, but donors' levels deeper than 0.1 eV were 0.4 eV from measured ones on average, and anion vacancies' 0.6 eV; formation energies were 0.5 eV off for Schottky and Frenkel pairs, nearly all in halides, and a like calculation of neutral oxygen vacancies was 0.8 eV off."}}, "run_times": {"this_property": ["Our DFT code, r²SCAN single point (20 atoms, 32 k-points): 10 s on 4 vCPUs (AMD EPYC).", "Our DFT code, HSE06 single point with band energies (20 atoms, 64 k-points, bands at 2 k-points): 3.6 min on 16 vCPUs (Intel Xeon).", "Our DFT code, r²SCAN single point with band energies (20 atoms, 64 k-points, bands at 4 k-points): 13 s on 4 vCPUs (AMD EPYC).", "Our DFT code, r²SCAN DFPT Γ-point phonons, permittivity and Born charges with their ground state (20 atoms, 72 k-points, further k-points of its own for the field's response): 2.0 min on 16 vCPUs (AMD EPYC).", "pydefect, finite-size charge corrections, 29 runs: 2 to 3 s each on 4 vCPUs, summing to 62 s.", "Its runs, timed or not, include those on the perfect crystal, and any on an element, but not those behind its hull of competing phases."]}}